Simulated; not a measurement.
{"formula": "C3H7N2NaO5", "space_group": "P2_12_12_1", "property": "orbital make-up of the electronic states", "method": {"name": "r²SCAN+rVV10, with Löwdin's projections of the states", "program": "our DFT code", "known_error": "In our tests on 61 crystals, our DFT code and VASP agreed within 0.05 eV on a centre and 1 point on a share nine times in ten, but another choice of orbitals often changes a share by 10 to 60% of itself, and typically moves a centre by 0.1 eV, or by 0.3 for an early metal's d and 0.7 for a metal's p."}, "notes": ["Our DFT code projects the states on free atoms' orbitals, made orthogonal by Löwdin's method, and our own script averages over energy, so counts and shares are approximate.", "A shell's centre is the mean energy of the middle 80% of its filled states, over all its element's atoms, and its marks are the means around their 10% and 90% points. Its count includes its share of the bonds, so a formally empty shell has one too.", "What a shell has below the lowest energy that is counted, as in the 2s bands of N, O and F, is left out, so its count can be short.", "Energies are from the valence-band top, and states are counted down to −12 eV. A shell may have gaps between its marks, so its centre is a mean and needn't be a level. Weight in a distant band can pull a mark far out, and the centre too.", "The shares of the highest filled and the lowest empty state are means over any states that are degenerate with them. Those within 0.3 eV can differ, since a flatter band nearby can outweigh that state.", "The rest of the states lies in shells that aren't named, such as most elements' outer s, or in no orbital, as between the atoms. Most metals' empty p shells aren't projected on, so their neighbours' counts and shares take in part of that weight.", "The remaining notes are on the crystal's structure and ground state.", "The gap in r²SCAN+rVV10 is typically 20 to 30% too narrow, by our tests."], "values": {"filled_shells": {"C 2p": {"electrons_per_atom": 2.6, "centre_eV": -4.76, "lower_mark_eV": -8.8, "upper_mark_eV": -2.4}, "O 2p": {"electrons_per_atom": 4.6, "centre_eV": -2.93, "lower_mark_eV": -7.8, "upper_mark_eV": -0.4}, "N 2p": {"electrons_per_atom": 2.9, "centre_eV": -7.34, "lower_mark_eV": -8.8, "upper_mark_eV": -4.2}, "H 1s": {"electrons_per_atom": 0.6, "centre_eV": -5.59, "lower_mark_eV": -9.9, "upper_mark_eV": -2.9}}, "shares_within_0.3_eV_of_the_valence_band_top_percent": {"O 2p": 97, "C 2p": 2, "N 2p": 1, "the rest": 1}, "shares_within_0.3_eV_of_the_conduction_band_bottom_percent": {"O 2p": 56, "N 2p": 38, "H 1s": 1, "C 2p": 1, "the rest": 4}, "shares_of_the_highest_filled_state_percent": {"O 2p": 100}, "shares_of_the_lowest_empty_state_percent": {"O 2p": 53, "N 2p": 37, "H 1s": 3, "C 2p": 1, "the rest": 6}}, "structure": {"cell": {"a": 5.304, "b": 8.932, "c": 13.445}, "sites": [["Na", "4a", 0.2457, 0.0435, 0.2626], ["C", "4a", 0.1361, 0.9457, 0.0097], ["C", "4a", 0.1494, 0.4551, 0.5022], ["C", "4a", 0.2291, 0.6158, 0.5216], ["O", "4a", 0.0366, 0.7754, 0.2653], ["O", "4a", 0.0541, 0.2179, 0.7579], ["O", "4a", 0.2248, 0.9767, 0.094], ["O", "4a", 0.2354, 0.0888, 0.4343], ["O", "4a", 0.2519, 0.428, 0.7354], ["N", "4a", 0.2258, 0.6012, 0.9108], ["N", "4a", 0.2431, 0.7107, 0.253], ["H", "4a", 0.0337, 0.5729, 0.9109], ["H", "4a", 0.069, 0.3808, 0.0353], ["H", "4a", 0.1334, 0.6595, 0.5871], ["H", "4a", 0.1828, 0.6862, 0.4577], ["H", "4a", 0.2098, 0.3844, 0.5637], ["H", "4a", 0.1958, 0.4453, 0.3482], ["H", "4a", 0.2413, 0.7162, 0.906]], "relaxed_in": "r²SCAN+rVV10", "starting_structure": "a measured one from the Crystallography Open Database"}, "ground_state": {"method": "r²SCAN+rVV10", "program": "our DFT code", "energy_above_hull_meV_per_atom": 318, "magnetic_order": "none"}, "run_times": {"this_property": ["Our DFT code, r²SCAN+rVV10 single point with density of states (72 atoms, 45 k-points, 385-point k-mesh for the density of states): 2.9 min on 16 vCPUs (AMD EPYC)."]}}